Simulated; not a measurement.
{"formula": "BaPt2Al5", "space_group": "Immm", "property": "electric field gradients and quadrupole couplings", "method": {"name": "r²SCAN", "program": "dft", "known_error": "These runs use's own PAW data, which differ from the ground state's."}, "notes": ["The gradients are for atoms at rest. Vzz is the tensor's principal value of largest size. A coupling is the size of eQVzz/h, for the isotope's tabulated quadrupole moment Q (Stone, IAEA, INDC(NDS)-0833, 2021). A site's number counts its element's sites in the structure's order.", "Spin–orbit coupling is left out, which can move the gradients at and beside Pt. In our tests it moved some heavy elements' by next to nothing, and Bi's in Bi₂Se₃ by over half.", "We haven't compared a gradient at Pt with measurement, so the known error doesn't cover it."], "caution": "Some of these results are doubtful; see the notes after them.", "values": {"sites": {"Ba": {"Vzz_1e21_V_per_m2": 12.3, "asymmetry": 0.42, "isotope": "137Ba", "quadrupole_coupling_size_MHz": 70.2, "highest_NQR_line_MHz": 36.1}, "Pt": {"Vzz_1e21_V_per_m2": 3.02, "asymmetry": 0.15, "Vzz_axis": "along c (towards a neighbouring Al)"}, "Al1": {"Vzz_1e21_V_per_m2": -6.36, "asymmetry": 0.04, "isotope": "27Al", "quadrupole_coupling_size_MHz": 22.6, "highest_NQR_line_MHz": 6.76}, "Al2": {"Vzz_1e21_V_per_m2": 2.47, "asymmetry": 0.57, "isotope": "27Al", "quadrupole_coupling_size_MHz": 8.75, "highest_NQR_line_MHz": 2.48}}}, "structure": {"cell": {"a": 4.209, "b": 7.301, "c": 10.401}, "sites": [["Ba", "2a", 0, 0, 0], ["Pt", "4j", 0.5, 0, 0.2713], ["Al", "2d", 0.5, 0, 0.5], ["Al", "8l", 0, 0.1888, 0.3355]], "relaxed_in": "r²SCAN", "starting_structure": "a calculated one from the Open Quantum Materials Database"}, "ground_state": {"method": "r²SCAN", "program": "dft", "energy_above_hull_meV_per_atom": 0, "magnetic_order": "none"}, "notes_on_the_results": {"notes": ["By Löwdin's projections in the DFT code, Pt's d orbitals hold 9.02 electrons, and dxy + dx²−y² − (dxz + dyz)/2 − dz² is −0.01, with z along the axis of Vzz. These counts move charge from anions to cations, so they compare only between sites with like neighbours, and to about 0.03 electron. A positive imbalance makes Vzz more positive, but uneven p orbitals, which aren't counted, often outweigh it.", "The gradient at Pt is what is left of large parts that cancel.", "At Ba, Al1 and Al2, a coarser mesh of k-points may change the gradient by up to a quarter, or by 0.04 × 10²¹ V/m² where it is small."]}, "run_times": {"this_property": ["r²SCAN single point with electric field gradients (8 atoms, 2,560 k-points): 50 s on 4 vCPUs (Intel Xeon).", "r²SCAN single point with electric field gradients on a coarser k-mesh as a check (8 atoms, 1,215 k-points): 63 s on 4 vCPUs (Intel Xeon).", "r²SCAN single point (8 atoms, 540 k-points): 16 s on 4 vCPUs (AMD EPYC).", "Together these used 8.6 vCPU-minutes."]}}